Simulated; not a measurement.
{"formula": "AgScSnS3", "space_group": "Pnma", "property": "orbital make-up of the electronic states", "method": {"name": "r²SCAN, with Löwdin's projections of the states", "program": "our DFT code", "known_error": "In our tests on 61 crystals, our DFT code and VASP agreed within 0.05 eV on a centre and 1 point on a share nine times in ten, but another choice of orbitals often changes a share by 10 to 60% of itself, and typically moves a centre by 0.1 eV, or by 0.3 for an early metal's d and 0.7 for a metal's p."}, "notes": ["Our DFT code projects the states on free atoms' orbitals, made orthogonal by Löwdin's method, and our own script averages over energy, so counts and shares are approximate.", "A shell's centre is the mean energy of the middle 80% of its filled states, over all its element's atoms, and its marks are the means around their 10% and 90% points. Its count includes its share of the bonds, so a formally empty shell has one too.", "Energies are from the valence-band top, and states are counted down to −12 eV, or −17 for Sc 3d, Sn 5s, Sn 5p and S 3p. A shell may have gaps between its marks, so its centre is a mean and needn't be a level. Weight in a distant band can pull a mark far out, and the centre too.", "The shares of the highest filled and the lowest empty state are means over any states that are degenerate with them. Those within 0.3 eV can differ, since a flatter band nearby can outweigh that state.", "The rest of the states lies in shells that aren't named, such as most elements' outer s, or in no orbital, as between the atoms. Most metals' empty p shells aren't projected on, so their neighbours' counts and shares take in part of that weight.", "The d shell of Sc is wide enough to take in part of the neighbours' states, so its weight in the filled states can be too high.", "These states are calculated without spin–orbit coupling, which would split Sn 5p.", "The remaining notes are on the crystal's structure and ground state.", "r²SCAN puts Cu's and Ag's filled d levels too high, so such a compound's gap is typically 0.6 to 1.1 eV too narrow, and can close."], "structure": {"cell": {"a": 12.917, "b": 3.841, "c": 10.905}, "sites": [["Ag", "4c", 0.0428, 0.25, 0.08], ["Sc", "4c", 0.4908, 0.25, 0.855], ["Sn", "4c", 0.267, 0.25, 0.4561], ["S", "4c", 0.1042, 0.25, 0.8541], ["S", "4c", 0.1307, 0.25, 0.2806], ["S", "4c", 0.3938, 0.25, 0.0589]], "relaxed_in": "r²SCAN", "starting_structure": "a calculated one from the Open Quantum Materials Database"}, "values": {"filled_shells": {"Ag 4d": {"electrons_per_atom": 9.8, "centre_eV": -4.08, "lower_mark_eV": -5.2, "upper_mark_eV": -2.2}, "Sc 3d": {"electrons_per_atom": 1.6, "centre_eV": null, "lower_mark_eV": null, "upper_mark_eV": -1.2}, "Sn 5s": {"electrons_per_atom": 1.8, "centre_eV": -5.41, "lower_mark_eV": -9.1, "upper_mark_eV": -0.7}, "Sn 5p": {"electrons_per_atom": 1.7, "centre_eV": null, "lower_mark_eV": null, "upper_mark_eV": -1.2}, "S 3p": {"electrons_per_atom": 4.8, "centre_eV": -2.83, "lower_mark_eV": -5.3, "upper_mark_eV": -1.1}}, "shares_within_0.3_eV_of_the_valence_band_top_percent": {"S 3p": 64, "Sn 5s": 16, "Ag 4d": 6, "Sn 5p": 5, "Sc 3d": 5, "the rest": 3}, "shares_within_0.3_eV_of_the_conduction_band_bottom_percent": {"Sc 3d": 48, "Sn 5p": 23, "S 3p": 8, "Ag 4d": 1, "Sn 5s": 1, "the rest": 19}, "shares_of_the_highest_filled_state_percent": {"S 3p": 71, "Sn 5s": 18, "Sn 5p": 4, "Ag 4d": 3, "Sc 3d": 2, "the rest": 3}, "shares_of_the_lowest_empty_state_percent": {"Sc 3d": 47, "Sn 5p": 23, "S 3p": 6, "Ag 4d": 1, "Sn 5s": 1, "the rest": 22}}, "ground_state": {"method": "r²SCAN", "program": "our DFT code", "energy_above_hull_meV_per_atom": 71, "magnetic_order": "none"}, "notes_on_the_results": {"notes": ["Part of Sc 3d lies far down, among the s bands, which pull its lower mark down to −9.7 eV, and can pull its centre too, which comes out at −3.11 eV, so neither is given as a value.", "Part of Sn 5p lies far down, among the s bands, which pull its lower mark down to −12.8 eV, and can pull its centre too, which comes out at −4.58 eV, so neither is given as a value."]}, "run_times": {"this_property": ["Our DFT code, r²SCAN single point with density of states (24 atoms, 63 k-points, 375-point k-mesh for the density of states): 80 s on 16 vCPUs (Intel Xeon)."]}}